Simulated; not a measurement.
{"formula": "Cd2BeO3", "space_group": "Cmc2_1", "property": "Seebeck coefficient against doping and temperature", "of": {"carriers": "electrons"}, "method": {"name": "Boltzmann equation at a constant relaxation time, on r²SCAN's bands with spin–orbit coupling", "program": "The DFT code and BoltzTraP2 26.3.1", "known_error": "In our only tests with gaps over 1 eV in r²SCAN, on three oxides and TiCoSb, whose gaps reach 2.2 eV, it fell short of all 14 measured coefficients, typically by a third."}, "notes": ["BoltzTraP2 interpolated the bands from 320 k-points that symmetry leaves distinct, and misses further points near the edges by about 1 meV.", "Each mass is that of one parabolic band with as many electrons and the same conductivity or Seebeck coefficient.", "The values without an axis are for grains of all orientations side by side.", "While one sign of carrier conducts, the coefficient depends on how the relaxation time changes with energy, and not on its length. The second set of values has scattering in proportion to the density of states, which in doped crystals missed measurements by more, nearly always falling short, and sometimes had the wrong sign.", "The highest power factor is sought among the dopings of 10¹⁷ to 10²¹ per cm³ that give the coefficient the carriers' own sign, and leave the Fermi level within 0.5 eV of the gap.", "Doping only moves the Fermi level in the static crystal's bands, which is crude at 10²¹ per cm³. Phonon drag and polarons are left out, and whether the crystal can be so doped or so heated isn't calculated.", "The remaining notes are on the crystal's structure and ground state.", "The gap of an oxide of Zn, Cd, In or tetravalent Sn in r²SCAN is often half the real one."], "caution": "Some of these results are doubtful; see the notes after them.", "values": {"net_doping_per_cm3": [1e+18, 1e+19, 1e+20, 1e+21], "seebeck_coefficient_microvolt_per_K": {"300 K": [-321, -142, -39, null], "600 K": [-413, -222, -77, null], "900 K": [-467, -275, -112, null]}, "seebeck_coefficient_with_scattering_by_density_of_states_microvolt_per_K": {"300 K": [-270, -101, -19, null], "600 K": [-358, -172, -41, null], "900 K": [-411, -219, -65, null]}, "seebeck_coefficient_by_axis_microvolt_per_K": {"a": {"300 K": [-320, -142, -39, null], "600 K": [-412, -221, -77, null], "900 K": [-467, -274, -110, null]}, "b": {"300 K": [-321, -142, -39, null], "600 K": [-412, -222, -77, null], "900 K": [-467, -274, -111, null]}, "c": {"300 K": [-322, -143, -40, null], "600 K": [-414, -224, -79, null], "900 K": [-467, -277, -114, null]}}, "conductivity_over_relaxation_time_1e18_per_ohm_m_s": {"300 K": [0.1, 1.0, 8.6, null], "600 K": [0.098, 0.96, 8.4, null], "900 K": [0.093, 0.91, 8.1, null]}, "conductivity_over_relaxation_time_by_axis_1e18_per_ohm_m_s": {"a": {"300 K": [0.11, 1.1, 9.1, null], "600 K": [0.11, 1.0, 8.9, null], "900 K": [0.1, 0.98, 8.7, null]}, "b": {"300 K": [0.11, 1.1, 9.0, null], "600 K": [0.1, 1.0, 8.8, null], "900 K": [0.098, 0.96, 8.5, null]}, "c": {"300 K": [0.089, 0.87, 7.5, null], "600 K": [0.084, 0.83, 7.4, null], "900 K": [0.081, 0.79, 7.2, null]}}, "undoped_seebeck_coefficient_microvolt_per_K": {"900 K": -460}, "undoped_seebeck_coefficient_with_scattering_by_density_of_states_microvolt_per_K": {"900 K": -632}, "undoped_seebeck_coefficient_by_axis_microvolt_per_K": {"a": {"900 K": -650}, "b": {"900 K": -517}, "c": {"900 K": -228}}, "undoped_conductivity_over_relaxation_time_1e18_per_ohm_m_s": {"900 K": 0.0078}, "undoped_conductivity_over_relaxation_time_by_axis_1e18_per_ohm_m_s": {"a": {"900 K": 0.0074}, "b": {"900 K": 0.0079}, "c": {"900 K": 0.008}}, "undoped_carriers_of_each_sign_per_cm3": {"900 K": 7.3e+16}, "fermi_level_above_the_conduction_band_bottom_eV": {"300 K": [-0.03, 0.05, 0.27, null], "600 K": [-0.12, 0.02, 0.26, null], "900 K": [-0.23, -0.04, 0.24, null]}, "conductivity_mass_in_electron_masses": {"300 K": [0.27, 0.28, 0.33, null], "600 K": [0.29, 0.29, 0.34, null], "900 K": [0.31, 0.31, 0.35, null]}, "seebeck_mass_in_electron_masses": {"300 K": [0.26, 0.26, 0.28, null], "600 K": [0.27, 0.27, 0.29, null], "900 K": [0.28, 0.28, 0.3, null]}, "highest_power_factor_over_relaxation_time_1e10_W_per_m_K2_s": {"300 K": 2.1, "600 K": 5.7, "900 K": 10}, "doping_at_that_power_factor_per_cm3": {"300 K": 1e+19, "600 K": 4e+19, "900 K": 7e+19}, "seebeck_coefficient_at_that_power_factor_microvolt_per_K": {"300 K": -132, "600 K": -132, "900 K": -134}, "gap_of_these_bands_eV": 1.18}, "structure": {"cell": {"a": 10.066, "b": 5.78, "c": 4.972}, "sites": [["Cd", "8b", 0.1554, 0.186, 0], ["Be", "4a", 0, 0.3484, 0.4795], ["O", "4a", 0, 0.4127, 0.1562], ["O", "8b", 0.1367, 0.1936, 0.5453]], "relaxed_in": "r²SCAN", "starting_structure": "a calculated one from the Alexandria database"}, "ground_state": {"method": "r²SCAN", "program": "dft", "energy_above_hull_meV_per_atom": 82, "magnetic_order": "none"}, "notes_on_the_results": {"notes": ["The bands have a gap of 1.18 eV, against a gap of 1.18 eV without spin–orbit coupling.", "Within 0.3 eV of their bottom, the conduction bands have minima at Γ (one valley).", "The undoped values hang on the gap, and the coefficient above all on the assumption that electrons and holes have the same relaxation time. At 900 K they hold only for a perfect crystal, since a real one's defects can outnumber so few carriers. At 300 and 600 K the gap is too wide for the sums to give them.", "A null Seebeck coefficient at one doping is where the Fermi level would lie over 0.5 eV beyond the gap, which wasn't calculated."]}, "run_times": {"this_property": ["r²SCAN+SOC single point with band energies, 3 runs (12 atoms, 72 k-points): from 14 s (bands at 58 k-points) to 28 s (bands at 136 k-points) on 16 vCPUs (AMD EPYC), summing to 69 s.", "BoltzTraP2, band interpolation and Boltzmann transport (12 atoms, 14 bands, 320 irreducible k-points): 10 s on 4 vCPUs (AMD EPYC).", "BoltzTraP2, band interpolation and search for valleys (12 atoms, 14 bands, 320 irreducible k-points): 5 s on 4 vCPUs (AMD EPYC).", "Together these used 19 vCPU-minutes."]}}